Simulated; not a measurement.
{"formula": "Zr3In", "space_group": "I4/mmm", "property": "optical response and colour of a metal", "method": {"name": "r²SCAN", "program": "dft", "known_error": "In our tests on 21 metals, its reflectance near 633 nm missed the measured one by 4 percentage points in the median, but by 19 to 28 in copper, TiN and AuAl₂, and in an earlier test by 38 in VN."}, "notes": ["The spectrum is that of independent particles, without local fields or spin–orbit coupling. The free electrons' damping isn't calculated, but taken as 0.1 eV. The transitions between bands are smeared by 0.1 eV, and their lifetimes, which would smooth peaks and dips, are left out.", "A reflectance is a flat surface's at normal incidence, and the colour is that of its mirror reflection in daylight. They and ε are means over polarisations. The film is free-standing and has that mean ε, and the sunlight is AM1.5G. The sphere is far smaller than the wavelength, and a value for a range is a mean over photon energy. The dip is the lowest clear local minimum from 390 to 750 nm, and its place is only rough.", "The lowest plasmon is taken as the first energy at which ε₁ rises through zero with an ε₂ under 2, or under 5 if that zero is sharp. The strongest peak of energy loss can lie far higher. Over 8 eV ε₁ often grazes zero, so the plasmon can be many eV wide, and another zero could have counted. Its energy hasn't been tested against measurement."], "structure": {"cell": {"a": 4.371, "c": 9.434}, "sites": [["Zr", "2a", 0, 0, 0], ["Zr", "4d", 0, 0.5, 0.25], ["In", "2b", 0, 0, 0.5]], "relaxed_in": "r²SCAN", "starting_structure": "a calculated one from the Alexandria database"}, "values": {"unscreened_plasma_energy_of_free_electrons_eV": 3.68, "least_unscreened_plasma_energy_over_polarisations_eV": 2.37, "polarisation_of_plasmon_and_onset": "across c", "lowest_plasmon_eV": 15.49, "interband_onset_eV": null, "reflectance_percent": {"450 nm": 50, "550 nm": 58, "633 nm": 54, "650 nm": 54}, "permittivity_at_633_nm": {"ε1": 2.8, "ε2": 23}, "dip_in_reflectance": {"wavelength_nm": 450, "reflectance_percent": 50}, "interband_ε2": {"0.5 eV": 63, "0.75 eV": 52, "1 eV": 41, "1.25 eV": 32, "1.5 eV": 23, "2 eV": 23, "3 eV": 17, "5 eV": 7.7}, "colour_CIELAB": {"L*": 80, "a*": -5, "b*": 5, "C*": 7}, "sunlight_absorbed_by_an_opaque_piece_percent": 41, "daylight_through_a_10_nm_film_percent": 19, "width_of_hyperbolic_range_eV": 0.0, "absorption_of_a_small_sphere_in_water_um2_per_um3": {"400 to 700 nm": 14, "700 to 1350 nm": 5.1}, "mean_interband_ε2_from_800_to_2500_nm": 41}, "ground_state": {"method": "r²SCAN", "program": "dft", "energy_above_hull_meV_per_atom": 23, "magnetic_order": "none"}, "notes_on_the_results": {"notes": ["The free electrons' plasma energy is 3.68 eV (4.2 across c and 2.4 along c). The plasmon is given for light polarised across c, where the crystal conducts best. That polarisation's ε₁ first rises through zero at 1.84 eV, but with an ε₂ of 20 that is too damped to count as a plasmon. The lowest zero that is sharp, or has little loss, is the plasmon at 15.49 eV. By axis, the lowest plasmons are: none under 8 eV (a zero at 1.84 eV is too damped) across c and 5.76 eV (a zero at 0.28 eV is too damped) along c.", "Up to 8 eV, the mean ε₂ of the transitions between bands has a local peak of 8.8 at 6.6 eV. For light polarised across c, the ε₂ of the transitions between bands is already over 1 at 0.3 eV, the lowest energy that is looked at, so no onset is given. A clear window, in which it stays under 1 just above the plasmon, is looked for only where the plasmon lies under 5 eV.", "The absorption of a small sphere of it in water has no strong, clear peak between 0.5 and 5 eV, but rises to 69 μm² per μm³ by 5 eV. The sphere's plasmon needs ε₁ near −3.5 and a small ε₂.", "From 0.3 eV, the lowest energy that is looked at, to 1.83 eV, ε₁ is negative for one polarisation and positive for another, and that is the widest of several such stretches. But to count as hyperbolic it has to be larger in size than ε₂ in both, and no such range is 0.05 eV wide. Within that stretch it comes nearest at 0.73 eV, where ε is −11 + 58i across c and 9.9 + 50i along c.", "The remaining notes are on the crystal's structure and ground state.", "The crystal lies 23 meV per atom above another structure of this formula, a measured one (COD 1539279) in space group Pm-3m."]}, "run_times": {"this_property": ["r²SCAN single point with independent-particle optics (4 atoms, 800 k-points, 400-point k-mesh for the optics, 67 bands, k·p interpolation between the k-points): 28 s on 4 vCPUs (Intel Xeon)."]}}